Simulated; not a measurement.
{"formula": "BiCrHfO6", "space_group": "P4_2nm", "property": "band gap", "method": {"name": "HSE06, without phonons or spin–orbit coupling, but for the values that name the coupling", "program": "dft", "known_error": "In our tests on 44 magnetic insulators of 3d metals, HSE06 missed the measured gap, mostly an edge of absorption, by 0.7 eV on average, and was usually too wide."}, "notes": ["Whether the gap is direct is judged in the zone of the magnetic cell, which is twice as large as the crystal's primitive cell and folds its bands.", "That is with the moments along c, and is only an estimate, since a magnet's band edges may be other states in the two methods.", "The remaining notes are on the crystal's structure and ground state.", "r²SCAN+U can choose the wrong magnetic order, or give one to a crystal that really has none."], "structure": {"cell": {"a": 4.774, "c": 9.553}, "sites": [["Bi", "2a", 0, 0, 0], ["Cr", "2a", 0, 0, 0.3336], ["Hf", "2a", 0, 0, 0.6656], ["O", "4c", 0.1884, 0.1884, 0.4962], ["O", "4c", 0.1912, 0.1912, 0.1749], ["O", "4c", 0.203, 0.203, 0.8315]], "relaxed_in": "r²SCAN+U (U = 1 eV on Cr)", "starting_structure": "a calculated one from the Alexandria database"}, "values": {"band_gap_eV": 2.46, "gap_type": "indirect, but nearly direct", "least_direct_gap_eV": 2.48, "band_gap_with_spin_orbit_eV": 2.5, "sizes_of_the_largest_moments_within_atomic_spheres_μB": {"Cr": 2.45}}, "ground_state": {"method": "r²SCAN+U", "program": "dft", "energy_above_hull_meV_per_atom": 115, "band_gap_eV": 1.22, "band_gap_with_spin_orbit_eV": 1.25, "magnetic_order": "antiferromagnetic"}, "notes_on_the_results": {"notes": ["The gap with spin–orbit coupling is HSE06's, plus the 0.04 eV that the coupling adds to the gap in r²SCAN+U on this structure."]}, "run_times": {"this_property": ["HSE06 single point with band energies (36 atoms, 3×3×3 k-mesh, bands at 5 k-points, spin-polarised): 1.8 min on 32 vCPUs (AMD EPYC)."]}}